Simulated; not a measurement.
{"kind": "a ferroelectric domain wall's energy and its barrier to moving", "material": "HfO₂", "phase": "the polar orthorhombic phase (Pca2₁), with its long axis a, its polar and spacer layers of oxygen stacked along b, and its polar axis c. Its non-polar parent is taken as the cubic fluorite", "condition": "a bulk crystal strained across its polar axis, by +3% along a and 0% along b, with c relaxed, as in a film", "wall": "180° wall on (010), with the tetragonal pattern kept and the polar layers shifted by half a cell", "domains": "B is A under the operation (a,−b,−c) about a cation's site of the cubic fluorite. The tetragonal pattern is the oxygen columns' alternating shift along a.", "route": "As the wall moves, each oxygen stays within its own tetrahedron of cations.", "method": "Plane-wave PAW DFT at 0 K, with no applied field and no zero-point energy, in our DFT code, whose builds are named with the runs below. The main method is r²SCAN+rVV10, on whose forces the structures were relaxed. The periodic cell has 132 sites and two walls, and is 55 Å long. Its first two vectors are the single domain's, and its third was free, under that domain's own stress, so that the energies are enthalpies. The two domains were joined at a plane and relaxed, from 1 start. The learned potential PET-MAD then relaxed 15 shaken or shifted copies of one wall, and found no other low form that passed our tests. The step is a climbing elastic band of 7 images, on which one wall moves by 5.02 Å to its next like place, everywhere at once. PET-MAD relaxed 6 starting paths, and DFT 1 of them, with steps that the potential proposed. For those starts and steps, a rough term for long-range electric fields was added to the potential. All that was done again in r²SCAN and PBEsol, each from its own relaxed crystal. The values in LDA and HSE06 are single points on the main method's structures, stretched to each one's own lattice, which tend to agree better than separate relaxations would. Our DFT code's energies are on a 4×4×1 k-mesh through Γ, where the relaxations had it shifted, at a cutoff of 540 eV (510 in HSE06). Its search for lower electronic states was on for each of those points, which were closed shells, without spin. A real wall moves far more easily, by small nuclei and with the help of heat.", "numerical_checks": "In a few early wurtzites and PbTiO₃, VASP's wall energies and barriers on the same structures lay within 3% of these. In 19 walls a search three times as wide changed no energy by over 0.1%, and lowered no barrier by over 3.4 mJ/m² (7%). In short cells of 17 wurtzites and PbTiO₃ the RPA's wall energies lay 3 to 14% over r²SCAN's, and its barriers within 9%. In AgI, CuI and CuBr its energies were 25 to 290% higher, and its barriers up to 41%. In nine fluorites its energies lay within 3%, but for the Pbca wall's, which were about 10 mJ/m² (35 to 71%) lower, and its barriers were up to 54% higher. In longer cells GaN's values moved by under 1%, and the energy and barrier of PbTiO₃'s 90° wall by 1.5 and 11%.", "series": ["The 180° wall on (010), with the tetragonal pattern kept and the polar layers shifted by half a cell, moving so that each oxygen stays within its own tetrahedron of cations, in bulk HfO₂ that is strained across its polar axis, changing the strain along a"], "lab_check": "No measured wall energy, barrier or binding energy was found for HfO₂ or ZrO₂, so these values are unchecked. Of the first twelve 180° walls calculated in Hf₀.₅Zr₀.₅O₂, the main method's lowest is the one that is locally Pbca, which is the one that has been imaged (PMC8814215). That is a weak test, since earlier calculations agree. A preprint's line scans find more La at two of HfO₂'s walls than in the domains (arXiv:2603.15041), and our mark, set beforehand, was that La paired with a vacancy binds by over 0.05 eV at more than half of the walls. It does so at four of the six that were calculated, one of them by only 0.07 eV, and the other two give no binding, since the vacancy hops. That too is weak, as it tests only a sign, and our rule for telling a hop was settled after those runs.", "wall_energy_mJ_per_m2": {"r²SCAN+rVV10": 302.8, "r²SCAN": 231.3, "PBEsol": 281.9, "LDA": 378.2, "HSE06": 193.1}, "barrier_to_one_step_mJ_per_m2": {"r²SCAN+rVV10": 35.0, "r²SCAN": 43.7, "PBEsol": 38.6, "LDA": 26.0, "HSE06": 57.0}, "agreement": "The methods agree on the sign of the wall's energy, and span 49% of the largest value. The methods agree on the sign of the barrier, and span 54% of the largest value.", "frame": "The wall lies in the xy plane, with the domain A above it and B below, and a step moves it upwards, so that B grows. From the non-polar parent, A's cations are shifted against its anions towards +x, and B's towards −x, and at a 90° wall both towards +z as well. A row is a line of atoms along x.", "in_r²SCAN+rVV10": {"single_domain": {"lattice_Å": {"a": 5.388, "b": 5.018, "c": 5.007}, "tensile_stress_GPa": {"a": 9.7, "b": 2.9, "c": 0.0}, "change_of_polarisation_as_the_wall_passes_by_Berry_phases_µC_per_cm2": 94.1}, "expansion_across_the_wall_pm": 14, "offset_of_A's_cation_lattice_from_B's_along_x_and_y_pm": [2, 0], "rows_across_the_wall": {"columns": "element, height above the wall (Å), shift along x (Å) from the middle of its four cations in the cubic parent", "rows": ["O -8.8 -0.017", "O -8.8 -0.016", "O -6.3 0.520", "O -6.3 0.530", "O -3.7 -0.022", "O -3.7 -0.027", "O -1.2 0.367", "O -1.2 0.395", "O 1.3 -0.367", "O 1.3 -0.394", "O 3.8 0.021", "O 3.8 0.026", "O 6.3 -0.521", "O 6.3 -0.531", "O 8.8 0.017", "O 8.8 0.016"]}, "bonds_and_charges": {"about": "An ion's neighbours are the counter-ions within 1.27 times the mean of its three shortest bonds.", "in_a_domain": {"Hf": {"ions_by_number_of_neighbours": {"7": 4}, "shortest_mean_longest_bond_Å": [2.031, 2.16, 2.314], "least_and_most_Bader_charge": [2.73, 2.73]}, "O": {"least_and_most_Bader_charge": [-1.37, -1.36]}}, "within_2.9_Å_of_the_wall": {"Hf": {"ions_by_number_of_neighbours": {"6": 2, "7": 4}, "shortest_mean_longest_bond_Å": [2.007, 2.14, 2.376], "least_and_most_Bader_charge": [2.73, 2.74]}, "O": {"least_and_most_Bader_charge": [-1.37, -1.35]}}, "the_same_at_the_top_of_the_step": {"Hf": {"ions_by_number_of_neighbours": {"7": 4, "8": 2}, "shortest_mean_longest_bond_Å": [2.032, 2.203, 2.568], "least_and_most_Bader_charge": [2.73, 2.74]}, "O": {"least_and_most_Bader_charge": [-1.38, -1.36]}}}, "step": {"wall's_area_in_the_cell_Å2": 27.0, "images'_energies_meV": [0, 12, 40, 58, 59, 58, 46, 17, 0], "share_of_the_step's_dipole_by_formal_charges": [0.0, 0.1, 0.24, 0.44, 0.5, 0.57, 0.75, 0.88, 1.0], "furthest_move": "O, by 0.63 Å", "order": "The cell's 4 moving rows go one after another."}}, "in_r²SCAN": {"lattice_Å": {"a": 5.404, "b": 5.03, "c": 5.028}, "tensile_stress_GPa": {"a": 8.7, "b": 2.6, "c": 0.0}, "change_of_polarisation_as_the_wall_passes_by_Berry_phases_µC_per_cm2": 87.3}, "in_PBEsol": {"lattice_Å": {"a": 5.385, "b": 5.018, "c": 5.003}, "tensile_stress_GPa": {"a": 9.2, "b": 2.8, "c": 0.0}, "change_of_polarisation_as_the_wall_passes_by_Berry_phases_µC_per_cm2": 95.0}, "band_edges": {"about": "On the k-mesh, with the potentials lined up in the middles of the domains.", "r²SCAN+rVV10": {"gap_of_a_single_domain_eV": 4.987, "gap_of_the_cell_with_walls_eV": 4.915, "shifts_of_its_valence_and_conduction_edges_eV": [0.09, 0.02]}, "HSE06": {"gap_of_a_single_domain_eV": 6.124, "gap_of_the_cell_with_walls_eV": 6.044, "shifts_of_its_valence_and_conduction_edges_eV": [0.1, 0.02]}}, "structure_in_r²SCAN+rVV10": {"about": "The atoms within 5.5 Å of the plane where the domains were joined, in Å.", "cell": [[5.007, 0.0, 0.0], [0.0, 5.388, 0.0], [0.0, 0.0, 55.482]], "atoms": ["Hf -0.015 0.180 -5.143", "Hf 2.488 2.515 -5.143", "O 1.763 0.733 -4.130", "O 4.266 1.961 -4.130", "O 1.773 3.422 -3.480", "O 4.277 4.660 -3.480", "Hf -0.002 2.875 -2.474", "Hf 2.501 -0.180 -2.473", "O 1.220 1.520 -1.430", "O 3.724 1.174 -1.429", "O 1.215 4.232 -1.143", "O 3.719 3.850 -1.143", "Hf -0.017 0.174 -0.094", "Hf 2.486 2.521 -0.094", "O 1.609 0.829 1.031", "O 4.113 1.865 1.031", "O 1.637 3.492 1.443", "O 4.140 4.590 1.443", "Hf -0.002 2.927 2.535", "Hf 2.502 -0.232 2.535", "O 0.891 1.865 4.038", "O 3.394 0.829 4.038", "O 0.864 4.590 3.627", "O 3.367 3.493 3.627", "Hf 0.014 0.173 5.163", "Hf 2.517 2.521 5.163"]}, "run_times": ["r²SCAN+rVV10 relaxation of the unit cell in our DFT code, with starts or steps proposed by the learned potential PET-MAD, and its Berry phases, 2 runs (12 atoms): 73 to 79 s each on 8 vCPUs (AMD EPYC).", "r²SCAN+rVV10 relaxations and elastic bands of a clean wall in our DFT code, with starts or steps proposed by the learned potential PET-MAD and a rough term for long-range fields (132 atoms): 2,860 s on 16 vCPUs (AMD EPYC).", "r²SCAN+rVV10 single points in our DFT code, with a search for lower electronic states (132 atoms): 997 s on 16 vCPUs (AMD EPYC).", "LDA relaxation of the unit cell in our DFT code, with starts or steps proposed by the learned potential PET-MAD, and its Berry phases, 2 runs (12 atoms): 55 to 171 s each on 8 vCPUs (AMD EPYC, Intel Xeon).", "LDA single points in our DFT code, with a search for lower electronic states (132 atoms): 291 s on 16 vCPUs (Intel Xeon).", "HSE06 relaxation of the unit cell in our DFT code, with starts or steps proposed by the learned potential PET-MAD, 2 runs (12 atoms): 63 to 135 s each on 8 vCPUs (AMD EPYC).", "HSE06 single points in our DFT code, with a search for lower electronic states (132 atoms): 173 s on one H100.", "r²SCAN relaxation of the unit cell in our DFT code, with starts or steps proposed by the learned potential PET-MAD, and its Berry phases, 2 runs (12 atoms): 61 to 83 s each on 8 vCPUs (AMD EPYC).", "r²SCAN relaxations and elastic bands of a clean wall in our DFT code, with starts or steps proposed by the learned potential PET-MAD and a rough term for long-range fields (132 atoms): 2,885 s on 16 vCPUs (AMD EPYC).", "r²SCAN single points in our DFT code, with a search for lower electronic states (132 atoms): 982 s on 16 vCPUs (AMD EPYC).", "PBEsol relaxation of the unit cell in our DFT code, with starts or steps proposed by the learned potential PET-MAD, and its Berry phases, 2 runs (12 atoms): 63 to 91 s each on 8 vCPUs (AMD EPYC).", "PBEsol relaxations and elastic bands of a clean wall in our DFT code, with starts or steps proposed by the learned potential PET-MAD and a rough term for long-range fields (132 atoms): 5,470 s on 16 vCPUs (Intel Xeon).", "PBEsol single points in our DFT code, with a search for lower electronic states (132 atoms): 923 s on 16 vCPUs (Intel Xeon)."]}